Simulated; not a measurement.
{"formula": "AgPtTe4", "space_group": "P2/m", "property": "electric field gradients and quadrupole couplings", "method": {"name": "r²SCAN+rVV10", "program": "dft", "known_error": "These runs use's own PAW data, which differ from the ground state's."}, "notes": ["The gradients are for atoms at rest. Vzz is the tensor's principal value of largest size. A site's number counts its element's sites in the structure's order.", "Spin–orbit coupling is left out, which can move the gradients at and beside Pt and Te. In our tests it moved some heavy elements' by next to nothing, and Bi's in Bi₂Se₃ by over half.", "We haven't compared a gradient at Pt with measurement, so the known error doesn't cover it."], "caution": "Some of these results are doubtful; see the notes after them.", "structure": {"cell": {"a": 5.151, "b": 4.091, "c": 7.375, "beta": 88.16}, "sites": [["Ag", "1a", 0, 0, 0], ["Pt", "1f", 0, 0.5, 0.5], ["Te", "2m", 0.2813, 0, 0.6347], ["Te", "2n", 0.2642, 0.5, 0.1792]], "relaxed_in": "r²SCAN+rVV10", "starting_structure": "a calculated one, made by putting other elements into a structure from the Materials Project or the Crystallography Open Database and relaxing it with the learned potential PET-OMat"}, "values": {"sites": {"Ag": {"Vzz_1e21_V_per_m2": 8.36, "asymmetry": 0.09}, "Pt": {"Vzz_1e21_V_per_m2": 4.67, "asymmetry": 0.83, "Vzz_axis": "at 72° to its shortest bond (to Te)"}, "Te1": {"Vzz_1e21_V_per_m2": 23.9, "asymmetry": 0.41}, "Te2": {"Vzz_1e21_V_per_m2": 12.9, "asymmetry": 0.2}}}, "ground_state": {"method": "r²SCAN+rVV10", "program": "dft", "energy_above_hull_meV_per_atom": 30, "magnetic_order": "none"}, "notes_on_the_results": {"notes": ["By Löwdin's projections in the DFT code, Pt's d orbitals hold 8.94 electrons, and dxy + dx²−y² − (dxz + dyz)/2 − dz² is −0.04, with z along the axis of Vzz. These counts move charge from anions to cations, so they compare only between sites with like neighbours, and to about 0.03 electron. A positive imbalance makes Vzz more positive, but uneven p orbitals, which aren't counted, often outweigh it.", "The gradient at Pt is what is left of large parts that cancel.", "At Ag, Te1 and Te2, a coarser mesh of k-points may change the gradient by up to a quarter, or by 0.04 × 10²¹ V/m² where it is small.", "Where the asymmetry is near 1, Vzz's sign and axis say little."]}, "run_times": {"this_property": ["r²SCAN+rVV10 single point with electric field gradients (6 atoms, 2,464 k-points): 26 s on 16 vCPUs (Intel Xeon).", "r²SCAN+rVV10 single point with electric field gradients on a coarser k-mesh as a check (6 atoms, 1,188 k-points): 92 s on 4 vCPUs (Intel Xeon).", "r²SCAN+rVV10 single point (6 atoms, 560 k-points): 12 s on 16 vCPUs (AMD EPYC).", "Together these used 16 vCPU-minutes."]}}